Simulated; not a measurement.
{"step": "MoH2Cp2* → MoHCp2* + H*", "covered_by": "H*, 8 in the cell, or 4.6 a nm²", "abbreviations": {"Cp": "cyclopentadienyl, C5H5"}, "face": "Mo(110)", "about": "Part of a network of reactions for the thermal atomic layer deposition of Mo on itself. The slab was cut from the crystal at rev-vdW-DF2's lattice (a = 3.149 Å), and is 6.7 Å thick, with its lowest 50% of atoms held. In rev-vdW-DF2's tests of this slab with Cl, CO and an adatom, a finer k-mesh than the energies' moved an energy of adsorption by up to 0.03 eV (1.5%), a wider cell (where the site was the same) by 0.02 eV (0.8%), and more held layers by 0.02 eV (0.9%), where the percentages are of those energies' mean size. ", "method": "Plane-wave PAW DFT in our DFT code. rev-vdW-DF2 made the structures and vibrations, from starts that learned potentials proposed, and r²SCAN+rVV10, optB88-vdW and RPBE are single points on those structures. optB88-vdW is close kin to rev-vdW-DF2, so their agreement shows little. RPBE has no dispersion, so it binds large fragments too weakly, to the slab and to each other. A star marks what is adsorbed. Energies are electronic, with no zero-point energy unless they say so. PET-MAD ran with D3 dispersion. The slab is Mo100, with its lowest 50 atoms held, in a cell of 1.75 nm² by 25 Å, with a dipole correction. Its k-mesh is 2×2 shifted for structures and 3×3 for energies, which are extrapolated from a Gaussian smearing of 0.2 eV. Each energy had a search for lower electronic states. rev-vdW-DF2's also tested for a magnet, and the other methods have spin only where it found one. In a bond or a structure the slab's atoms are marked (s) and the layer's (l), and z is from the slab's highest atom under the layer alone. Atoms count as bonded within 1.22 times the sum of their covalent radii plus 0.1 Å, and hollows of different stacking aren't told apart. Wavenumbers are with the slab held still, so by the reduced mass the stretch of a bond to one of its atoms is too low, by up to about half where that atom is much the lighter. The layer is held still too, so the stretch of a heavy atom's bond to one of its light atoms can be several times too low. The layer's copies are spectators, and whatever the equation names is added to them. Every structure has that same count, which stay whole on the slab but are arranged anew, and its energy is taken against the layer alone, as its own search arranged it, which needn't be the lowest way. What is added can squeeze the spectators into the rest of a small cell, which can cost more than on a wide face at this coverage. Only a metal atom that is added, bare or in a complex, may bond to spectators, and not if one of its ligands is their like. Any other bond to one counts as another species, and so as another step. Whether such a layer would form, or last at a process's temperature, isn't tested here. Each reactant and product is at its lowest found, in a cell of its own with the whole layer. But MoH2Cp2* was sought by landing the free molecule, so a lower form may lie behind a barrier. A path may pass through such a form, and the values still count from the given one.", "the_layer_alone_in_rev-vdW-DF2": {"copies_by_their_bonds": {"H to 3 Mo": 8}}, "search": "The learned potential PET-MAD began 18 scans and 40 guesses with the bonds half made, tried tops in 96 further arrangements of the spectators, and refined the lowest. A further search put DFT's top on the clean face among the spectators. DFT tried only the lowest few paths, and a lower one may exist. Moves between sites, of the spectators too, are taken to be faster than the step.", "known_errors": ["Against 15 barriers of small molecules on Ru, Rh, Ir and NiAl, derived from measurements (three are those of functionals that match molecular beams, one of them RPBE), the mean absolute error was 0.41 eV (46% of the mean size) in rev-vdW-DF2, 0.50 (55%) in r²SCAN+rVV10, 0.35 (39%) in optB88-vdW and 0.16 (18%) in RPBE. On average rev-vdW-DF2 put the 7 from the gas 0.56 eV (77%) too low, the 5 splittings on the surface 0.29 eV (31%) too low and the 3 recombinations 0.28 eV (22%) too high. In rev-vdW-DF2, 29 differences between them of over 0.2 eV (0.87 on average) were 58% off, and 86% had the right sign. So rev-vdW-DF2 missed our pass mark (0.2 eV and 25%, with differences under 50% off and 85% right in sign). RPBE met it. Trends between faces are barely tested. No measured case had a halogen, a precursor or a large ligand, or was on Mo or a silicide.", "In all 26 whole reactions that were checked against tabulated enthalpies (of metal halides, carbonyls and RuO₄), all four methods put the way from the gaseous precursor to the film too far uphill, by a mean 1.6 to 1.9 eV a molecule (47% to 57% of the mean size). Their spread doesn't show this error, and how it's shared among the steps is unknown.", "That check is of clean faces. Among spectators only two values were checked, water's binding among O on Ru and CO's barrier to burning among O on Rh (with 0.44 of a layer, against the measured 0.5), and the mean absolute error was 0.18 eV (20% of the mean size) in rev-vdW-DF2, 0.33 (37%) in r²SCAN+rVV10, 0.18 (21%) in optB88-vdW and 0.27 (30%) in RPBE. These are too few for a pass.", "A lower arrangement may exist. A fragment that is no step's reactant has seldom had such a start.", "Of 161 random states and tops on covered faces, a search twice as long from another seed found one lower by over 0.1 eV for 29 (18%), by 1.12 eV at most, and only a higher one for 25. It found one for 1 of the 2 that had none.", "In 14 random cases with no spin in the narrower cells, VASP's r²SCAN+rVV10 gave the saddles' heights over their two ends within 0.008 eV of this program's on average (1.0% of their mean size), and 0.04 eV at worst."], "outcome": "The top is a saddle that was converged on DFT's forces, with a negative curvature along its mode. DFT relaxations from its two sides gave the structures before and after it. Those could stop at 0.05 eV/Å, so either may be a shelf and no true minimum.", "top_above_the_reactants_eV": {"covered": {"rev-vdW-DF2": 0.11, "r²SCAN+rVV10": 0.14, "optB88-vdW": 0.11, "RPBE": 0.15, "range": "0.04 eV, 31% of their mean size (0.03 eV without RPBE)"}, "clean": {"rev-vdW-DF2": 0.12, "r²SCAN+rVV10": 0.15, "optB88-vdW": 0.13, "RPBE": 0.16}}, "top_above_the_free_molecule_eV": {"covered": {"rev-vdW-DF2": -4.38, "r²SCAN+rVV10": -4.75, "optB88-vdW": -4.15, "RPBE": -2.03, "range": "2.72 eV, 71% of their mean size (0.60 eV without RPBE)", "signs": "agree"}, "clean": {"rev-vdW-DF2": -4.5, "r²SCAN+rVV10": -4.88, "optB88-vdW": -4.28, "RPBE": -2.19}}, "rise_of_the_top_from_the_clean_face_eV": {"rev-vdW-DF2": 0.12, "r²SCAN+rVV10": 0.13, "optB88-vdW": 0.13, "RPBE": 0.16, "range": "0.04 eV, 30% of their mean size (0.01 eV without RPBE)", "signs": "agree"}, "entrance": "PET-MAD pressed the molecule through the layer onto the slab and lifted it off in several ways, and DFT relaxed only the highest point of the lowest one or two, with the height of its centre held and springs that keep its bonds from stretching far, which can raise it. A point whose layer then moved by over 0.8 Å is passed over, so the easiest way in may be lower. It lay 3.2 Å from the slab, and at -0.64 eV against the free molecule in rev-vdW-DF2. So no clear barrier over the gas was seen, but the potential may hide one further in.", "rates": {"about": "By transition-state theory, at kT/h over the highest in free energy of the top and the two sides, with no tunnelling, diffusion or count of equivalent paths. Where two fragments meet, a constant is per site, and is to be multiplied by both coverages. The adsorbate's atoms vibrate harmonically on a rigid slab, with imaginary modes and those under 50 cm⁻¹ raised to that, which understates the entropy of what is loosely bound. They leave out the layer's own vibrations and the entropy of its arrangements. The products apart have no energy here, so no rise to them is counted.", "°C": [200, 300, 400], "forward": {"rev-vdW-DF2_zero_point_change_to_the_top_eV": -0.06, "rev-vdW-DF2_prefactor_over_the_top_at_300_°C_per_s": "6.7e+12", "log10_rate_constant_per_s": {"rev-vdW-DF2": [12.2, 12.4, 12.5], "r²SCAN+rVV10": [11.8, 12.1, 12.2], "optB88-vdW": [12.2, 12.4, 12.5], "RPBE": [11.8, 12.0, 12.2], "range": [0.4, 0.4, 0.3], "range_without_RPBE": [0.4, 0.3, 0.3]}}, "from_the_gas": {"about": "Of an ideal gas that is trapped at every collision, and then either leaves or takes this step, on 15 sites a nm². It assumes a free way to where the path begins, which may be a ready hole in the layer, so the real chance may be orders of magnitude lower.", "collisions_per_site_and_s_at_10_Pa": [5300.0, 4900.0, 4500.0], "log10_chance_per_collision_if_the_way_in_is_free": {"rev-vdW-DF2": [0.0, 0.0, 0.0], "r²SCAN+rVV10": [0.0, 0.0, 0.0], "optB88-vdW": [0.0, 0.0, 0.0], "RPBE": [0.0, 0.0, 0.0], "range": [0.0, 0.0, 0.0], "range_without_RPBE": [0.0, 0.0, 0.0]}}}, "in_rev-vdW-DF2": {"apart": {"MoH2Cp2*": "Mo to 4 Mo; C to 2 Mo (×4); C to 1 Mo; H to 1 Mo (×2)", "H*": "H to 3 Mo"}, "along_the_path": {"before": {"eV_against_the_top_on_the_structures_mesh": -0.1, "parting_Mo1–H22_Å": 1.86, "bonded": "Mo to 4 Mo; C to 2 Mo (×4); C to 1 Mo (×2); H to 1 Mo (×2)"}, "top": {"eV_against_the_top_on_the_structures_mesh": 0.0, "parting_Mo1–H22_Å": 2.4, "bonded": "Mo to 4 Mo; C to 1 Mo (×3); C to 2 Mo (×3); H to 2 Mo; H to 1 Mo"}, "after": {"eV_against_the_top_on_the_structures_mesh": -0.19, "parting_Mo1–H22_Å": 3.54, "bonded": "Mo to 4 Mo; C to 2 Mo (×4); C to 1 Mo (×2); H to 3 Mo; H to 1 Mo"}}, "at_the_top": {"bonds_to_the_slab_Å": {"Mo1–Mo(s)": [2.65, 2.68, 2.82, 3.16], "C2–Mo(s)": [2.32], "C4–Mo(s)": [2.2], "C6–Mo(s)": [2.32, 2.6], "C8–Mo(s)": [2.34, 2.58], "C10–Mo(s)": [2.35, 2.58], "C20–Mo(s)": [2.61], "H22–Mo(s)": [1.87, 2.04], "H23–Mo(s)": [1.91]}, "own_bonds_Å": {"Mo1–C4": 2.44, "C2–C4": 1.48, "Mo1–H5": 2.06, "C4–C6": 1.49, "C6–C8": 1.49, "C2–C10": 1.48, "C8–C10": 1.49, "Mo1–C12": 2.34, "Mo1–C14": 2.32, "C12–C14": 1.42, "Mo1–C16": 2.32, "C14–C16": 1.44, "Mo1–C18": 2.33, "C16–C18": 1.42, "Mo1–C20": 2.32, "C12–C20": 1.44, "C18–C20": 1.44, "Mo1–H23": 1.84}, "bader_charge_e": -1.53, "bader_charges_e": {"Mo1": 0.79, "C2": -0.22, "C4": -0.32, "C6": -0.24, "C8": -0.26, "C10": -0.25, "C12": -0.12, "C14": -0.14, "C16": -0.13, "C18": -0.11, "C20": -0.23}, "work_function_eV": {"the_layer_alone": 4.85, "with_it": 3.97}, "wavenumbers_cm-1": "299i 60 70 104 111 119 146 160 190 212 263 281 318 330 349 398 493 530 538 565 577 699 702 715 734 756 772 780 796 808 809 832 841 859 878 903 917 922 953 963 987 1015 1022 1040 1044 1086 1150 1166 1197 1203 1211 1249 1285 1290 1322 1340 1374 1386 1387 2555 2675 3029 3045 3049 3061 3122 3131 3139 3148", "to_the_nearest_spectators_Å": ["H3–H(l) 2.98", "H7–H(l) 3.03", "H13–H(l) 3.03"], "structure_Å": "Mo1 0.00 0.00 2.07; C2 3.43 -0.97 2.06; H3 3.78 -0.06 2.56; C4 2.01 -1.38 2.18; H5 1.46 -1.01 3.11; C6 2.00 -2.85 1.99; H7 1.20 -3.43 2.46; C8 3.40 -3.36 2.01; H9 3.62 -4.24 2.63; C10 4.29 -2.17 2.04; H11 5.21 -2.19 2.62; C12 -0.61 1.97 3.18; H13 -0.23 2.95 2.89; C14 -0.02 1.09 4.12; H15 0.89 1.27 4.68; C16 -0.86 -0.07 4.22; H17 -0.70 -0.93 4.88; C18 -1.95 0.09 3.33; H19 -2.77 -0.61 3.16; C20 -1.79 1.35 2.65; H21 -2.61 1.88 2.10; H22 1.90 1.33 1.43; H23 -0.62 -1.71 1.75; Mo(s) -1.22 -1.22 0.01; Mo(s) -2.01 1.38 0.05; Mo(s) 1.54 -1.20 0.04; Mo(s) 0.71 1.49 0.00; Mo(s) 4.32 -1.14 -0.07; Mo(s) 2.47 -3.75 -0.10; Mo(s) 5.11 -3.68 0.11; Mo(s) 3.36 1.44 0.01; H(l) 4.84 2.33 1.13; H(l) -0.65 -5.43 1.12; H(l) 1.22 4.92 1.09"}}, "doubts": ["Some of these results are doubtful; see the notes after them."], "notes_on_the_results": {"doubts": ["MoH2Cp2* has a ring that lies on the surface, and holds its Mo by only one carbon, so it's well on the way to splitting.", "MoH2Cp2* on the clean face has a ring that lies on the slab, and holds its Mo by only one carbon, so it's well on the way to splitting.", "In rev-vdW-DF2 2 of 5 starts of MoH2Cp2* on the clean face didn't stay as they were. The lowest of those became MoH2(cyclo[CCHCHCHCH])(Cp)* + H*, 0.69 eV below the given state, which may be short-lived.", "On PET-MAD 19 of 64 starts of MoH2Cp2* on the clean face broke up, so it may split as it lands. Its state is only the lowest that stayed whole."]}, "run_times": ["a search for a fragment's layers with the learned potential PET-MAD (142 atoms): 2,122 s on 16 vCPUs (AMD EPYC).", "anneals by molecular dynamics, and relaxations with a learned potential, and not DFT (108 atoms): 107 s on one shared H100.", "relaxations with a learned potential, and not DFT (108 atoms): 2 s on one shared H100.", "rev-vdW-DF2 relaxation of a slab in our DFT code, 4 runs (108 atoms): 71 to 119 s each on 16 vCPUs (AMD EPYC).", "rev-vdW-DF2 single point on a slab in our DFT code, with a search for lower electronic states, 3 runs (108 to 131 atoms): 48 to 916 s each on 16 vCPUs (AMD EPYC, Intel Xeon).", "a search for a fragment's poses with the learned potential PET-MAD (123 atoms): 732 s on 16 vCPUs (AMD EPYC).", "a search for a step's saddles with the learned potential PET-MAD, 3 runs (123 to 131 atoms): 305 to 1,104 s each on 16 vCPUs (AMD EPYC).", "a search for a fragment's poses among spectators with the learned potential PET-MAD (131 atoms): 1,332 s on 16 vCPUs (AMD EPYC).", "rev-vdW-DF2 search for a saddle and its ends in our DFT code, with the learned potential PET-MAD choosing the steps, 2 runs (131 atoms): 1,324 to 3,689 s each on 16 vCPUs (AMD EPYC).", "a run of our DFT code that needed more memory (108 atoms): 444 s on 16 vCPUs (AMD EPYC).", "rev-vdW-DF2 single point on a slab in our DFT code, with a search for lower electronic states (108 atoms): 205 s on 32 vCPUs (AMD EPYC).", "r²SCAN+rVV10 single point on a slab in our DFT code, with a search for lower electronic states, 2 runs (108 to 131 atoms): 216 to 323 s each on 16 vCPUs (AMD EPYC).", "optB88-vdW single point on a slab in our DFT code, with a search for lower electronic states, 2 runs (108 to 131 atoms): 85 to 111 s each on 16 vCPUs (AMD EPYC).", "RPBE single point on a slab in our DFT code, with a search for lower electronic states, 2 runs (108 to 131 atoms): 67 to 94 s each on 16 vCPUs (AMD EPYC).", "rev-vdW-DF2 force constants of an adsorbate by finite differences in our DFT code, 4 runs (131 atoms): 1,223 to 2,072 s each on 16 vCPUs (AMD EPYC, Intel Xeon)."]}